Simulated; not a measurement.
{"formula": "TaFeGe", "space_group": "Pnma", "property": "magnetic ground state among collinear orders", "method": {"name": "r²SCAN", "program": "dft", "known_error": "On metals of V to Ni other than oxides and halides in our tests, it told rightly whether a magnet has a net moment or is an antiferromagnet in 82 of 96, made strong magnets' net moments 14% too large on average, and gave moments to 13 of 22 that have no magnetic order. Its competing phases and elements may have used one too. Put on one zero, their energies agreed within 0.13 meV per atom in nine of ten, but about one magnetic run in fifty ended in another state."}, "notes": ["The moments are spins alone, and a site's is that within a sphere whose radius is about 0.4 of its atom's shortest bond.", "The values with spin–orbit coupling rest on a further run, with no atom moved and the spins started along c. All the others leave it out.", "r²SCAN can give a metal moments that are too large, or that the real one lacks, and can choose the wrong order."], "caution": "Some of these results are doubtful; see the notes after them.", "values": {"magnetic_order": "antiferromagnetic", "kind_of_order_is_decided_in_this_method": true, "net_moment_μB_per_formula_unit": 0.0, "site_moments_μB": {"Fe": [2.51, -2.51]}, "with_spin_orbit": {"sizes_of_spin_moments_μB": {"Fe": 2.51}}, "without_it_on_the_same_k_points": {"sizes_of_spin_moments_μB": {"Fe": 2.51}}, "list_of_orders": [{"order": "the ground state's order (spins opposed in none of the Fe–Fe pairs at 2.64 Å, all at 4.38 Å, none at 5.68 Å and all at 5.70 Å)", "energy_meV_per_magnetic_atom": -33}, {"order": "spins opposed in none of the Fe–Fe pairs at 2.64 Å, half at 4.38 Å, none at 5.68 Å and half at 5.70 Å", "energy_meV_per_magnetic_atom": -20}, {"order": "parallel spins", "energy_meV_per_magnetic_atom": 0}, {"order": "spins opposed in half of the Fe–Fe pairs at 2.64 Å, none at 4.38 Å, half at 5.68 Å and all at 5.70 Å", "energy_meV_per_magnetic_atom": 69}, {"order": "spins opposed in all of the Fe–Fe pairs at 2.64 Å, all at 4.38 Å, all at 5.68 Å and all at 5.70 Å", "energy_meV_per_magnetic_atom": 135}]}, "structure": {"cell": {"a": 6.413, "b": 3.565, "c": 7.626}, "sites": [["Ta", "4c", 0.0378, 0.25, 0.1627], ["Fe", "4c", 0.1351, 0.25, 0.5615], ["Ge", "4c", 0.2634, 0.25, 0.8643]], "relaxed_in": "r²SCAN", "starting_structure": "a calculated one from the Materials Project"}, "ground_state": {"method": "r²SCAN", "program": "dft", "energy_above_hull_meV_per_atom": 0}, "notes_on_the_results": {"notes": ["By their coarse meshes of k-points, the list's energies can be several meV off.", "Spins are parallel out to 3.57 Å, and opposed in all of the Fe–Fe pairs at 4.31 Å and in all at 4.46 Å. The spins form (100) layers 1.5 to 1.7 Å apart, two up and two down.", "This is the lowest state found from 18 collinear starts. The list's distances and energies, per Fe, are from rougher runs with fewer k-points, on the structure relaxed from parallel spins. With the two compared states relaxed and with the full k-points, this state lies 43 meV per Fe below parallel spins. The list leaves out further states, from +83 up."]}}